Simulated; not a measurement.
{"formula": "Bi2Te3", "space_group": "R-3m", "property": "sound speeds, the Debye temperature, and rough estimates of the thermal conductivity", "method": {"name": "Christoffel's equation for sound, starting from the crystal as relaxed in vdW-DF3-opt2", "program": "VASP 6.6.1", "run_in": "vdW-DF3-opt2", "by_quantity": ["Debye temperature, longitudinal speed of sound, transverse speed of sound: vdW-DF3-opt2, from the elastic constants"], "in_general": "The elastic constants, from strained cells in the ground state's own method, give the speeds and the Debye temperature. Cahill's model gives the conductivity of a glass, and Slack's formula a rough one for the crystal, with no scattering calculated and the anharmonicity guessed from Poisson's ratio. In our test on 51 measured crystals, with r²SCAN's elastic constants, Slack's was typically off by a factor of 2.6, either way. The ground state's own program gives the stresses. Our own scripts fit the elastic constants to them, and apply the published formulas."}, "values": {"longitudinal_sound_speed_of_a_polycrystal_in_km/s": 2.7, "shear_sound_speed_of_a_polycrystal_in_km/s": 1.58, "Debye_mean_of_the_sound_speeds_in_km/s": 1.69, "highest_sound_speed_in_any_direction_in_km/s": 3.3, "lowest_sound_speed_in_any_direction_in_km/s": 1.22, "acoustic_impedance_of_a_polycrystal_in_MRayl": 20.6, "Debye_temperature_from_the_elastic_constants_in_K": 154, "least_lattice_thermal_conductivity_at_300_K_by_Cahill's_model_in_W/(m_K)": 0.3, "lattice_thermal_conductivity_at_300_K_by_Slack's_formula_in_W/(m_K)": 3.3}, "structure": {"cell": {"a": 4.417, "c": 31.01}, "sites": [["Bi", "6c", 0, 0, 0.3992], ["Te", "3a", 0, 0, 0], ["Te", "6c", 0, 0, 0.2117]], "relaxed_in": "vdW-DF3-opt2", "starting_structure": "a measured one from the Crystallography Open Database"}, "notes_on_the_results": {"notes": ["Sound, from the elastic constants by VASP's vdW-DF3-opt2: in a polycrystal 2.70 km/s lengthwise and 1.58 in shear, from a bulk modulus of 30.2 GPa, a shear modulus of 19.1 GPa and a density of 7.61 g/cm³. Its acoustic impedance is 20.6 MRayl.", "The three waves' speeds in km/s are 2.96, 2.22 and 1.25 along a; 2.14, 1.80 and 1.80 along c. Over all directions they range from 1.22 to 3.30.", "Debye temperature: 154 K, from a mean speed of 1.69 km/s, which is over the single crystal's directions and weights the slowest waves most.", "Cahill's model gives 0.30 W/(m K) at 300 K for the conductivity that its lattice would have as a glass, which is roughly the least that it could have.", "Slack's formula gives 3.3 W/(m K) at 300 K, for 5 atoms in the primitive cell and a Grüneisen parameter of 1.45, which is only guessed from Poisson's ratio, 0.24. No scattering of phonons was calculated."]}, "run_times": {"this_calculation": ["The learned potential PET-OMat, finite-difference Hessian to precondition DFT's relaxation, 5 runs (5 atoms): 9 to 11 s each on 4 vCPUs (AMD EPYC), summing to 52 s.", "VASP, vdW-DF3-opt2 relaxation in a fixed cell for the elastic constants, 5 runs (5 atoms, 15×15×15 k-mesh): from 8.0 min to 48 min (both of those: 3 steps) on 16 vCPUs (AMD EPYC), summing to 2.5 h.", "VASP, vdW-DF3-opt2 single point for the elastic constants (5 atoms, 15×15×15 k-mesh): 2.2 min on 16 vCPUs (AMD EPYC).", "Together these used 40 vCPU-hours."]}}